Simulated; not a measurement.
{"formula": "Hf3ZrMn8", "space_group": "R3m", "property": "magnetocrystalline anisotropy and orbital moments", "method": {"name": "r²SCAN with spin–orbit coupling, in the projected form, by second variation, summed by tetrahedra, without the spins' canting", "program": "dft", "known_error": "On 20 ferromagnetic metals in our tests, given their measured structures and orders, it had the measured easy direction for 16 and the anisotropy constant within a factor of two for 10, but another order can reverse its sign. r²SCAN has no unique form for spins that can tilt. On 60 random magnets with small cells, in the DFT code but with smearing, older PAW data and coarser k-meshes, the spin–orbit part in its multicollinear form, which we trust less, differed from the projected form's by a median of 21%, and had the other sign for 6."}, "notes": ["The anisotropy is for 0 K, and includes the dipolar energy. We haven't tested the orbital moments against measurements.", "The remaining notes are on the crystal's structure and ground state.", "A non-collinear magnetic order, of which none was calculated, may be lower.", "r²SCAN can give a metal moments that are too large, or that the real one lacks, and can choose the wrong order.", "r²SCAN's large moments on Mn made several metals' volumes over 5% too large in our tests."], "caution": "Some of these results are doubtful; see the notes after them.", "structure": {"cell": {"a": 5.139, "c": 25.083}, "sites": [["Hf", "3a", 0, 0, 0], ["Hf", "3a", 0, 0, 0.1234], ["Hf", "3a", 0, 0, 0.4993], ["Zr", "3a", 0, 0, 0.6233], ["Mn", "3a", 0, 0, 0.3117], ["Mn", "3a", 0, 0, 0.8115], ["Mn", "9b", 0.1664, 0.8336, 0.3952], ["Mn", "9b", 0.1667, 0.8333, 0.8944]], "relaxed_in": "r²SCAN", "starting_structure": "a calculated one from the Alexandria database"}, "values": {"anisotropy_constant_MJ_per_m3": 0.43, "anisotropy_energy_meV_per_magnetic_atom": 0.065, "easy_axis": "[1 −0.05 −0.12]", "hard_axis": "[−0.46 1 −0.36]", "direction_is_clear_of_the_k_point_error": true, "orbital_moments_μB": {"spins along [1 −0.05 −0.12]": {"Hf1": -0.009, "Hf2": -0.009, "Hf3": 0.004, "Mn1": -0.002, "Mn2": -0.006, "Mn3": -0.01, "Mn4": -0.006}, "spins along [0.71 1 0.06]": {"Hf1": -0.002, "Hf2": 0.001, "Hf3": 0.001, "Mn1": -0.004, "Mn2": -0.009, "Mn3": -0.011, "Mn4": -0.009}}}, "ground_state": {"method": "r²SCAN", "program": "dft", "energy_above_hull_meV_per_atom": 37, "magnetic_order": "ferrimagnetic", "kind_of_order_is_decided_in_this_method": false}, "notes_on_the_results": {"notes": ["In the calculated order, spins are opposed in 2/3 of the Mn2–Mn4 pairs at 2.56 Å and in 2/3 of the Mn2–Mn3 pairs at 2.56 Å. An element's sites are numbered as they come in the structure. The real crystal's pattern can be another.", "Spin–orbit coupling is added to the collinear state by second variation. In r²SCAN the spin moments within atomic spheres are Mn1 3.13; Mn2 3.07; Mn3 3.13, −3.00 and −3.04; Mn4 3.15, −3.01 and −3.06 μB.", "The easiest direction is [1 −0.05 −0.12]. Spins along [0.71 1 0.06] cost 0.065 meV per magnetic atom more, and along [−0.46 1 −0.36], the hardest, 0.278. The barrier between the first two is K = 0.43 MJ/m³, to within about 0.09 from the k-points and how they are summed. The order has less symmetry than the crystal, and these directions are for one of its domains.", "In meV per magnetic atom, the energy along [0.71 1 0.06] less that along [1 −0.05 −0.12] is made of +0.0114 from spin–orbit coupling in second variation with smearing, +0.0283 from removing the smearing and +0.0249 from the dipolar fields between the atoms (without a sample's shape). Half the change in each element's spin–orbit energy is Hf −0.0303, Zr −0.0085, Mn +0.0422. That splits what two elements cause together equally between them, and would add up to the first part if second order were exact. The shares leave out what removing the smearing adds, so they are at best a rough guide to which element causes the anisotropy.", "Orbital moments are means over a site's atoms, projected on orthogonalised (Löwdin) atomic orbitals, in second variation, and positive where parallel to the atom's spin.", "The elements' parts nearly cancel, so second variation may be far off a self-consistent result.", "The dipolar part is summed over the spin density of the run without spin–orbit coupling. It leaves out each atom's field on itself, taking an atom to be all the points that lie nearest to it. With touching spheres as the atoms, it would be +0.0247 meV per magnetic atom, in place of +0.0249.", "In its projected form, r²SCAN sees the spin density only along the direction that is being tested, so a tilt of the spins away from that direction has no exchange field. Symmetry lets the spins cant when they lie along some of these directions. The projected form leaves out the energy of that canting, which can exceed the whole anisotropy, and reverse its sign.", "The finest k-mesh has 1,792 points. The directions' energies are summed on it by tetrahedra, which have no smearing but converge more slowly with the k-mesh. The density, the spin and orbital moments and the elements' shares have a Gaussian smearing of 0.1 eV. The PAW data and the cutoff, of 528 eV, are the defaults of the DFT code.", "The remaining notes are on the crystal's structure and ground state.", "The magnetic order is undecided, since the lowest states are too close to rank with confidence.", "In its magnetic order, a distortion strains the crystal by up to 1.0% and shifts atoms by up to 0.08 Å, which is averaged out in the structure that is given."]}, "run_times": {"this_property": ["r²SCAN single point (12 atoms, 224 k-points, spin-polarised): 63 s on 16 vCPUs (Intel Xeon).", "NumPy and SciPy, dipolar sum over the spin density: 4 s on 16 vCPUs (Intel Xeon).", "r²SCAN single point with force-theorem magnetic anisotropy, continued from the converged state (12 atoms, 224 k-points, 1,792-point k-mesh for the non-self-consistent bands, spin-polarised): 13 min on 16 vCPUs (Intel Xeon).", "Together these used 3.9 vCPU-hours."]}}